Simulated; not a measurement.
{"formula": "LiAlO2", "space_group": "P4_12_12", "property": "relaxed structure and ground state", "method": {"name": "B3LYP", "program": "dft", "in_general": "The crystal is relaxed with density functional theory in a plane-wave PAW code, using B3LYP, a hybrid functional that was fitted to molecules, with a fifth of exact exchange, with spin. DFT starts from a learned potential's guess (PET-MAD or PET-OMat) where that lies near the starting structure, and from the starting structure too where the guess goes far. A few collinear magnetic orders are tried wherever a moment survives, and the relaxation keeps the starting symmetry unless such an order lowers it. All this is at 0 K, for perfectly ordered crystals, without zero-point energy, spin–orbit coupling, a Hubbard U or long-range dispersion forces. Here r²SCAN relaxes each crystal first and searches its magnetic orders. B3LYP then relaxes it again on a coarser k-mesh, and its energy is corrected to the usual mesh by the change that r²SCAN shows between the two. In HSE06, where we tested it, that leaves an error of about 2 meV per atom in an insulator, and up to 20 in a metal. Where both functionals give a crystal no moments and a gap of over 0.15 eV, and r²SCAN shows that the coarser mesh displaces its structure, that is corrected in the same way."}, "structure": {"cell": {"a": 5.201, "c": 6.243}, "sites": [["Li", "4a", 0.1855, 0.1855, 0], ["Al", "4a", 0.8241, 0.8241, 0], ["O", "8b", 0.1622, 0.7915, 0.978]], "relaxed_in": "B3LYP", "starting_structure": "a measured one from the Crystallography Open Database", "before_relaxation": {"space_group": "P4_12_12", "cell": {"a": 5.159, "c": 6.27}, "sites": [["Li", "4a", 0.1864, 0.1864, 0], ["Al", "4a", 0.8261, 0.8261, 0], ["O", "8b", 0.1631, 0.7903, 0.9774]]}}, "values": {"volume_Å3_per_atom": 10.56, "density_g_per_cm3": 2.59, "formation_energy_eV_per_atom": -3.106, "band_gap_eV": 6.91, "least_direct_gap_eV": 6.91, "magnetic_order": "none"}, "measured": ["Measured at 345 K: a = 5.159 Å and c = 6.270 Å (Wiedemann et al., Chemistry of Materials, 2016; COD 4002659). The relaxed volume is 1.2% larger. In the measured cell, the relaxed fractional coordinates put every atom within 0.02 Å of its measured place."], "notes_on_the_results": {"notes": ["Relaxed LiAlO₂: space group P4_12_12, 16 atoms in the primitive cell, 10.56 Å³ per atom, 2.59 g/cm³", "Neighbours: Li has 4 O (2 at 1.95 and 2 at 2.06 Å) [LiO₄, with angles of 84, 111 and 122°]. Al has 4 O (2 at 1.76 and 2 at 1.77 Å) [AlO₄ tetrahedron, angles 101 to 112°]. O has 2 Al at 1.76 and 1.77 Å (125° apart) and 2 Li at 1.95 and 2.06 Å. The shortest Li–Al distance is 2.66 Å, Li–Li 3.11 Å and Al–Al 3.13 Å.", "Formation energy: −3.106 eV per atom, from bcc Li (space group Im-3m), fcc Al (space group Fm-3m) and O₂ molecules.", "Magnetism: no moments.", "r²SCAN had relaxed the crystal to 10.39 Å³ per atom.", "Band gap (B3LYP): 6.91 eV, direct, at Γ. On this structure r²SCAN's gap is 5.41 eV, and direct."]}, "run_times": {"this_calculation": ["r²SCAN single point, 4 runs (16 atoms): from 8 s (3×3×3 k-mesh) to 19 s (64 k-points, spin-polarised) on 4 vCPUs (Intel Xeon), summing to 56 s.", "r²SCAN relaxation (16 atoms, 64 k-points, 4 steps): 13 s on 4 vCPUs (Intel Xeon).", "B3LYP relaxation (16 atoms, 3×3×3 k-mesh, 5 steps): 27 s on 16 vCPUs (Intel Xeon).", "r²SCAN single point with band energies, 2 runs (16 atoms, 54 k-points): 11 s (bands at 3 k-points) and 29 s (bands at 58 k-points) on 4 vCPUs (Intel Xeon).", "B3LYP single point (16 atoms, 32 k-points): 29 s on 16 vCPUs (Intel Xeon).", "Together these used 22 vCPU-minutes."]}}